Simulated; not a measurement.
{"formula": "BiPtSe", "space_group": "P2_13", "property": "vacancy", "of": {"defect": "Pt vacancy", "charge": 0}, "method": {"name": "r²SCAN supercell, relaxed in a fixed cell", "program": "dft", "known_error": "In 25 pure metals the vacancy's energy was 0.3 eV from the measured one on average and up to 1.1 eV off; no alloy or metallic compound was checked, and of magnetic compounds only two oxides, whose O vacancies were 0.3 and 0.9 eV too high."}, "notes": ["It is in a supercell of 48 atoms that repeats every 11.3 Å.", "In the compound the chemical potential of Pt is at most its element's, and wherever it is lower, the vacancy costs less by as much.", "The values leave out spin–orbit coupling."], "values": {"formation_energy_with_its_atom_put_in_its_element_eV": 0.49, "the_same_with_no_atom_moved_eV": 0.72, "element_as": "fcc Pt (space group Fm-3m)", "change_of_net_moment_muB": 0.0}, "structure": {"cell": {"a": 6.505}, "sites": [["Bi", "4a", 0.3716, 0.3716, 0.3716], ["Pt", "4a", 0.0104, 0.0104, 0.0104], ["Se", "4a", 0.6201, 0.6201, 0.6201]], "relaxed_in": "r²SCAN", "starting_structure": "a calculated one from the Materials Project"}, "ground_state": {"method": "r²SCAN", "program": "dft", "energy_above_hull_meV_per_atom": 0, "magnetic_order": "none"}, "notes_on_the_results": {"notes": ["Relaxing moves the nearest atoms: 3 Se by 0.04 Å outwards; 3 Bi by 0.13 Å inwards.", "A learned potential (PET-OMat) gave DFT its first guess, and found no other low minimum by pushing the atoms around this vacancy."]}, "run_times": {"this_property": ["The learned potential PET-OMat, relaxations of a supercell with a vacancy (47 atoms, 1 defect position): 24 s on 16 vCPUs (Intel Xeon).", "r²SCAN relaxation in a fixed cell, 2 runs (3×3×3 k-mesh, 5 steps): 70 s (47 atoms) and 83 s (48 atoms) on 16 vCPUs (Intel Xeon).", "r²SCAN single point, 4 runs (47 atoms): from 54 s (3×3×3 k-mesh) to 94 s (3×3×3 k-mesh, spin-polarised) on 16 vCPUs (Intel Xeon), summing to 5.4 min.", "r²SCAN single point, 2 runs (12 atoms): 26 s (108 k-points) and 65 s (500 k-points) on 4 vCPUs (Intel Xeon).", "Together these used 2.3 vCPU-hours.", "Its runs, timed or not, include those on the perfect crystal, but not any shared ones behind its element's energy."]}}